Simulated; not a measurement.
{"formula": "HgGa2Se4", "space_group": "I-4", "property": "relaxed structure and ground state", "method": {"name": "B3LYP", "program": "dft", "in_general": "The crystal is relaxed with density functional theory in a plane-wave PAW code, using B3LYP, a hybrid functional that was fitted to molecules, with a fifth of exact exchange, with spin. DFT starts from a learned potential's guess (PET-MAD or PET-OMat) where that lies near the starting structure, and from the starting structure too where the guess goes far. A few collinear magnetic orders are tried wherever a moment survives, and the relaxation keeps the starting symmetry unless such an order lowers it. All this is at 0 K, for perfectly ordered crystals, without zero-point energy, spin–orbit coupling, a Hubbard U or long-range dispersion forces. Here r²SCAN relaxes each crystal first and searches its magnetic orders. B3LYP then relaxes it again on a coarser k-mesh, and its energy is corrected to the usual mesh by the change that r²SCAN shows between the two. In HSE06, where we tested it, that leaves an error of about 2 meV per atom in an insulator, and up to 20 in a metal. Where both functionals give a crystal no moments and a gap of over 0.15 eV, and r²SCAN shows that the coarser mesh displaces its structure, that is corrected in the same way."}, "structure": {"cell": {"a": 5.947, "c": 11.101}, "sites": [["Hg", "2a", 0, 0, 0], ["Ga", "2b", 0, 0, 0.5], ["Ga", "2c", 0, 0.5, 0.25], ["Se", "8g", 0.2307, 0.2307, 0.6363]], "relaxed_in": "B3LYP", "starting_structure": "a calculated one from the Materials Project", "before_relaxation": {"space_group": "I-4", "cell": {"a": 5.803, "c": 10.873}, "sites": [["Hg", "2a", 0, 0, 0], ["Ga", "2b", 0, 0, 0.5], ["Ga", "2c", 0, 0.5, 0.25], ["Se", "8g", 0.225, 0.237, 0.6388]]}}, "values": {"volume_Å3_per_atom": 28.04, "density_g_per_cm3": 5.55, "formation_energy_eV_per_atom": -0.585, "band_gap_eV": 1.92, "least_direct_gap_eV": 1.92, "magnetic_order": "none"}, "notes_on_the_results": {"notes": ["Relaxed HgGa₂Se₄: space group I-4, 7 atoms in the primitive cell, 28.04 Å³ per atom, 5.55 g/cm³", "Neighbours: Hg has 4 Se at 2.72 Å [HgSe₄ tetrahedron]. Ga1 has 4 Se at 2.46 Å [GaSe₄ tetrahedron, angles 104 to 112°]. Ga2 has 4 Se at 2.46 Å [GaSe₄ tetrahedron, angles 105 to 118°]. Se has 2 Ga at 2.46 Å (112° apart) and 1 Hg at 2.72 Å.", "Formation energy: −0.585 eV per atom, from solid Hg (space group R-3m), α-Ga (space group Cmce) and trigonal Se (space group P3_121).", "Magnetism: no moments.", "r²SCAN had relaxed the crystal to 26.15 Å³ per atom.", "Band gap (B3LYP): 1.92 eV, direct, at Γ. On this structure r²SCAN's gap is 1.23 eV, and direct."]}, "run_times": {"this_calculation": ["r²SCAN single point, 4 runs (7 atoms): from 8 s (32 k-points) to 20 s (256 k-points) on 4 vCPUs (Intel Xeon), summing to 52 s.", "r²SCAN relaxation (7 atoms, 4×4×4 k-mesh, 4 steps): 11 s on 4 vCPUs (Intel Xeon).", "B3LYP relaxation (7 atoms, 32 k-points, 6 steps): 24 s on 16 vCPUs (AMD EPYC).", "r²SCAN single point with band energies, 2 runs (7 atoms, 4×4×4 k-mesh): 9 s (bands at 3 k-points) and 19 s (bands at 62 k-points) on 4 vCPUs (Intel Xeon).", "B3LYP single point with band energies (7 atoms, 75 k-points, bands at 1 k-point): 28 s on 16 vCPUs (AMD EPYC).", "Together these used 20 vCPU-minutes."]}}